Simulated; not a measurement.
{"formula": "Nb4GaC2As", "space_group": "P-6m2", "property": "orbital make-up of the electronic states", "method": {"name": "r²SCAN, with Löwdin's projections of the states", "program": "our DFT code", "known_error": "In our tests on 61 crystals, our DFT code and VASP agreed within 0.05 eV on a centre and 1 point on a share nine times in ten, but another choice of orbitals often changes a share by 10 to 60% of itself, and typically moves a centre by 0.1 eV, or by 0.3 for an early metal's d and 0.7 for a metal's p."}, "notes": ["Our DFT code projects the states on free atoms' orbitals, made orthogonal by Löwdin's method, and our own script averages over energy, so counts and shares are approximate.", "A shell's centre is the mean energy of the middle 80% of its filled states, over all its element's atoms, and its marks are the means around their 10% and 90% points. Its count includes its share of the bonds, so a formally empty shell has one too.", "Energies are from the Fermi level, and states are counted down to −17 eV. A shell may have gaps between its marks, so its centre is a mean and needn't be a level. Weight in a distant band can pull a mark far out, and the centre too.", "Densities of states are of both spins, and are converged to about 5%, except beside narrow peaks and in dips. Those at the Fermi level are averaged over about 0.1 eV, so beside a steep edge they take in its tail.", "The rest of the states lies in shells that aren't named, such as most elements' outer s, or in no orbital, as between the atoms. Most metals' empty p shells aren't projected on, so their neighbours' counts and shares take in part of that weight."], "structure": {"cell": {"a": 3.256, "c": 12.576}, "sites": [["Nb", "2g", 0, 0, 0.3514], ["Nb", "2h", "1/3", "2/3", 0.1665], ["Ga", "1a", 0, 0, 0], ["C", "2i", "2/3", "1/3", 0.2566], ["As", "1d", "1/3", "2/3", 0.5]], "relaxed_in": "r²SCAN", "starting_structure": "a calculated one from the Open Quantum Materials Database"}, "values": {"filled_shells": {"Nb 4d": {"electrons_per_atom": 4.1, "centre_eV": -3.48, "lower_mark_eV": null, "upper_mark_eV": -0.8}, "Ga 4s": {"electrons_per_atom": 1.1, "centre_eV": -6.47, "lower_mark_eV": -8.5, "upper_mark_eV": -3.8}, "Ga 4p": {"electrons_per_atom": 2.1, "centre_eV": -2.79, "lower_mark_eV": -6.9, "upper_mark_eV": -1.1}, "C 2p": {"electrons_per_atom": 3.2, "centre_eV": -4.72, "lower_mark_eV": -6.1, "upper_mark_eV": -3.3}, "As 4s": {"electrons_per_atom": 1.5, "centre_eV": -12.03, "lower_mark_eV": -13.4, "upper_mark_eV": -8.6}, "As 4p": {"electrons_per_atom": 3.5, "centre_eV": -4.15, "lower_mark_eV": -6.5, "upper_mark_eV": -1.6}}, "states_at_the_fermi_level_per_eV_per_atom": 0.33, "mean_states_per_eV_per_atom_in_ranges_from_the_fermi_level": {"−1.5 to 0 eV": 0.33, "−0.3 to 0 eV": 0.33, "0 to 0.3 eV": 0.36, "0 to 1.5 eV": 0.48}, "shares_at_the_fermi_level_percent": {"Nb 4d": 79, "Ga 4p": 7, "C 2p": 6, "As 4p": 4, "As 4s": 1, "Ga 4s": 1, "the rest": 3}, "states_at_the_fermi_level_per_eV_per_atom_of_its_element": {"Nb 4d": 0.52, "Ga 4s": 0.02, "Ga 4p": 0.18, "C 2p": 0.075, "As 4s": 0.028, "As 4p": 0.11}}, "ground_state": {"method": "r²SCAN", "program": "our DFT code", "energy_above_hull_meV_per_atom": 18, "magnetic_order": "none"}, "notes_on_the_results": {"notes": ["Part of Nb 4d lies far down, among the s bands, which pull its lower mark down to −8.4 eV, so that isn't given as a value.", "Within 1.5 eV of the Fermi level the density of states, per eV and atom and averaged over about 0.1 eV, is highest (0.68) at the lower end of that range. Within 1.5 eV of the Fermi level it is lowest (0.20) at −0.90 eV."]}, "run_times": {"this_property": ["Our DFT code, r²SCAN single point with density of states (8 atoms, 507 k-points, 3,174-point k-mesh for the density of states): 48 s on 4 vCPUs (AMD EPYC)."]}}